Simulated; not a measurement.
{"formula": "LiH2C5O4", "space_group": "P-1", "property": "lattice thermal conductivity", "of": {"temperature_K": 600}, "method": {"name": "the phonons' Boltzmann equation with three-phonon, four-phonon and isotope scattering, and wave-like tunnelling between branches, on forces from r²SCAN", "program": "The DFT code, phono3py 4.13 and FourPhonon 1.3, with our own scripts for the force constants", "known_error": "In our tests near 300 K, some in PBEsol, crystals that were too anharmonic for this method or had imaginary modes came out at 0.3 to 4 times the measured value."}, "notes": ["An element's sites are numbered in the order in which the structure lists them.", "Wavevectors q are in the reciprocal axes of the conventional cell.", "The remaining notes are on the crystal's structure and ground state.", "The gap in r²SCAN is typically 20 to 30% too narrow, by our tests."], "caution": "Some of these results are doubtful; see the notes after them.", "values": {"conductivity_W_per_m_K": null}, "structure": {"cell": {"a": 5.067, "b": 7.146, "c": 7.271, "alpha": 83.01, "beta": 75.9, "gamma": 81.79}, "sites": [["Li", "2i", 0.2494, 0.0308, 0.387], ["H", "2i", 0.1775, 0.1654, 0.0439], ["H", "2i", 0.3523, 0.4382, 0.3339], ["C", "2i", 0.0985, 0.3135, 0.0262], ["C", "2i", 0.1472, 0.6208, 0.8538], ["C", "2i", 0.2501, 0.4278, 0.8815], ["C", "2i", 0.2762, 0.7684, 0.7056], ["C", "2i", 0.4934, 0.6768, 0.2317], ["O", "2i", 0.1217, 0.8976, 0.6405], ["O", "2i", 0.2997, 0.5827, 0.3378], ["O", "2i", 0.4643, 0.2412, 0.3427], ["O", "2i", 0.467, 0.8507, 0.2205]], "relaxed_in": "r²SCAN", "starting_structure": "a measured one from the Crystallography Open Database"}, "ground_state": {"method": "r²SCAN", "program": "dft", "energy_above_hull_meV_per_atom": 135, "magnetic_order": "none"}, "notes_on_the_results": {"notes": ["The conductivity isn't settled, since the calculation gives its phonons a mean width of 15.9% of their frequencies, counting none as over 100%, which is too wide for the method, whose limit is 8%. That width may be the method's error, since the crystal has stiff bonds, with phonons up to 3211 cm⁻¹, and where such bonds swing, as in a molecular ion, this method can overstate four-phonon scattering. Without four-phonon scattering, whose calculated rates are unsure once they are so high, the mean width would be 3.2%. The fitted force constants give no imaginary phonon.", "The solution itself came to 1.40 W/(m K), as a mean over directions. That and the figures below may be far off, and count as no values. In our tests, crystals that were too anharmonic mostly came out at 0.4 to 0.9 times their measured conductivities, but CuI at 4 times. The force constants were fitted to the forces in 142 randomly displaced supercells, with Born charges found by perturbation theory with r²SCAN.", "By direction, the solution came to 1.02 W/(m K) along a, 1.99 along b and 0.74 along c, and its principal values are 0.35, 1.61 and 2.24. The lowest lies 32° from c.", "The heat capacity is 2.78 MJ/(m³ K). In displacements as large as classical thermal motion's, the cubic forces are 17% of the harmonic ones. The strongest bonds set that figure, which says little of a loosely held atom. Over all the modes, most of which carry little heat, the phonons' widths are on average 15.9% of their frequencies, and would be 3.2% without four-phonon scattering. Four-phonon collisions make 49% of the scattering of those that carry the heat.", "Half of the heat is carried by phonons below 52 cm⁻¹, and nine tenths below 396, in a spectrum that reaches 3211 and whose widest gap runs from 1738 to 2513. Half is carried by free paths of over 2.7 nm, in modes that hold 0.88% of the heat capacity. Half is carried by phonons that are faster than 2.5 km/s, and half by those that live longer than 1.1 ps. These medians follow whichever modes still carry the heat, so more scattering can raise them. Those figures are of the mean over directions. In the worst one, half of the heat is carried by modes that hold 0.41% of the heat capacity, and the carriers' velocities have a median component that way of 1.2 km/s, and their lifetimes a median of 1.3 ps. In the best, those are 0.75%, 2.1 km/s and 0.97 ps.", "By frequency, in steps of 50 cm⁻¹ from zero, the shares of the heat are 44, 23, 2, 4, 2, 6, 4, 6, 3 and 3%, with 4% above 500. By branch, counted from the lowest at each wavevector, the first 6 carry 18, 26, 20, 2, 1 and 1%, and the other 66 together 32%.", "These are the 8 modes with the largest shares of the heat on this mesh of 225 wavevectors, each with its number of equivalent wavevectors, its frequency, speed and lifetime, and their joint share: branch 3 at q = (0, 0, 1/5), ×2, 48 cm⁻¹, 5.3 km/s, 2.6 ps, 4.8%; branch 2 at q = (0, 0, 1/5), ×2, 33 cm⁻¹, 3.6 km/s, 4.1 ps, 3.5%; branch 3 at q = (0, 1/5, 0), ×2, 51 cm⁻¹, 5.2 km/s, 1.6 ps, 3.0%; branch 3 at q = (1/9, 0, 0), ×2, 37 cm⁻¹, 5.0 km/s, 2.4 ps, 2.8%; branch 2 at q = (1/9, 0, 0), ×2, 25 cm⁻¹, 3.5 km/s, 4.7 ps, 2.8%; branch 1 at q = (1/9, 0, 0), ×2, 19 cm⁻¹, 2.5 km/s, 9.0 ps, 2.8%; branch 3 at q = (1/9, 0, 1/5), ×2, 40 cm⁻¹, 4.5 km/s, 2.1 ps, 2.5%; branch 2 at q = (1/9, 0, 1/5), ×2, 31 cm⁻¹, 2.9 km/s, 4.4 ps, 2.2%. The modes nearest Γ also stand for the longer waves that the mesh misses, so their shares, and those of the lowest frequencies, depend on the mesh. The four-phonon rates are sampled at random, so the lifetime and share of a mode that is scattered mostly that way can be far off.", "It would be 50% higher without four-phonon scattering, the same with one isotope of each element, and the same by relaxation times, which treat every collision as resisting the flow. Tunnelling between modes gives 69% of it, or 0.96 W/(m K), which is left out of the shares of the heat above. Our own correction for the longest sound waves, which phono3py's mesh samples poorly, gives 5% of the conductivity. In grains of 100 nm, whose walls scatter every phonon, it is 1.37 W/(m K), or 98% as much. That includes 0.96 W/(m K) of tunnelling, which was calculated again with the walls' scattering added to the modes' widths. Of the heat in those grains, tunnelling aside, half is carried below 56 cm⁻¹ and nine tenths below 400, and the lowest three branches carry 63%. With tunnelling, the conductivity within such a grain is 0.99 W/(m K) along a, 1.97 along b and 0.72 along c. Tunnelling isn't calculated again for the mean values without four-phonon scattering and with one isotope of each element, but is held at 0.96 W/(m K).", "By the fitted force constants, the lowest optical mode at Γ is 76 cm⁻¹, with 73% of its kinetic energy on O (28% on O2 and 16% on O3) and 25% on C; and the lowest mode of the waves that double the cell, at q = (0, 0, 1/2), is 39 cm⁻¹, with 68% of its kinetic energy on O (19% on O4 and 18% on O3) and 24% on C. Under 40 cm⁻¹ the fit can be off by tens of cm⁻¹, and can hide a weak instability. A mode can be low because its atoms are heavy, so these shares needn't show which atom is held most loosely.", "At 600 K its phonons are strongly damped. Heat then also shifts their frequencies, which is left out, and can change the value by a third or more. The widths and the four-phonon share may be too high, and the conductivity too low, since the crystal has stiff bonds, with phonons up to 3211 cm⁻¹, and where such bonds swing, as in a molecular ion, this method can overstate four-phonon scattering. Hydrogen's zero-point motion is large, and its effect on the force constants is left out. In our test, r²SCAN gave LiH 1.5 times its measured conductivity, and NaH 3 times a pressed pellet's.", "A separate calculation of its harmonic spectrum, by frozen waves, found no imaginary mode at its own wavevectors."]}, "run_times": {"this_property": ["Drawing of randomly displaced supercells: 4 s on 4 vCPUs (AMD EPYC).", "r²SCAN single point, 144 runs: from 5 s (96 atoms, 4 k-points) to 16 s (120 atoms, 2×2×2 k-mesh) on 16 vCPUs (AMD EPYC), summing to 21 min.", "r²SCAN single point, 2 runs (72 atoms, 4 k-points): 11 s each on 4 vCPUs (AMD EPYC).", "r²SCAN DFPT permittivity and Born charges with their ground state (24 atoms, 40 k-points, further k-points of its own for the field's response): 17 s on 16 vCPUs (AMD EPYC).", "phono3py and FourPhonon, phonon Boltzmann transport with three-phonon scattering and randomly sampled four-phonon processes, after a fit of force constants to given forces (24 atoms, 225 three-phonon q-points): 25 min on 16 vCPUs (AMD EPYC).", "Together these used 12 vCPU-hours."]}}